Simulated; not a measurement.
{"formula": "ScHfZr14", "space_group": "Amm2", "property": "orbital make-up of the electronic states", "method": {"name": "r²SCAN, with Löwdin's projections of the states", "program": "our DFT code", "known_error": "In our tests on 61 crystals, our DFT code and VASP agreed within 0.05 eV on a centre and 1 point on a share nine times in ten, but another choice of orbitals often changes a share by 10 to 60% of itself, and typically moves a centre by 0.1 eV, or by 0.3 for an early metal's d and 0.7 for a metal's p."}, "notes": ["Our DFT code projects the states on free atoms' orbitals, made orthogonal by Löwdin's method, and our own script averages over energy, so counts and shares are approximate.", "A shell's centre is the mean energy of the middle 80% of its filled states, over all its element's atoms, and its marks are the means around their 10% and 90% points. Its count includes its share of the bonds, so a formally empty shell has one too.", "Energies are from the Fermi level, and states are counted down to −17 eV. A shell may have gaps between its marks, so its centre is a mean and needn't be a level. Weight in a distant band can pull a mark far out, and the centre too.", "Densities of states are of both spins, and are converged to about 5%, except beside narrow peaks and in dips. Those at the Fermi level are averaged over about 0.1 eV, so beside a steep edge they take in its tail.", "The rest of the states lies in shells that aren't named, such as most elements' outer s, or in no orbital, as between the atoms. Most metals' empty p shells aren't projected on, so their neighbours' counts and shares take in part of that weight.", "The d shell of Sc is wide enough to take in part of the neighbours' states, so its weight in the filled states and at the Fermi level can be too high.", "These states are calculated without spin–orbit coupling, which would split Hf 5d."], "structure": {"cell": {"a": 9.98, "b": 7.389, "c": 10.106}, "sites": [["Sc", "2a", 0, 0, 0], ["Hf", "2a", 0, 0, 0.4365], ["Zr", "2b", 0.5, 0, 0.4122], ["Zr", "2b", 0.5, 0, 0.846], ["Zr", "4c", 0.2416, 0, 0.2083], ["Zr", "4c", 0.2582, 0, 0.6396], ["Zr", "4d", 0, 0.2088, 0.7195], ["Zr", "4e", 0.5, 0.2097, 0.1275], ["Zr", "8f", 0.2491, 0.2125, 0.9228]], "relaxed_in": "r²SCAN", "starting_structure": "a calculated one from the Alexandria database"}, "values": {"filled_shells": {"Sc 3d": {"electrons_per_atom": 1.9, "centre_eV": -1.21, "lower_mark_eV": -2.5, "upper_mark_eV": -0.2}, "Hf 5d": {"electrons_per_atom": 2.9, "centre_eV": -1.41, "lower_mark_eV": -2.6, "upper_mark_eV": -0.3}, "Zr 4d": {"electrons_per_atom": 3.1, "centre_eV": -1.39, "lower_mark_eV": -2.7, "upper_mark_eV": -0.3}}, "states_at_the_fermi_level_per_eV_per_atom": 0.97, "mean_states_per_eV_per_atom_in_ranges_from_the_fermi_level": {"−1.5 to 0 eV": 1.22, "−0.3 to 0 eV": 1.11, "0 to 0.3 eV": 1.16, "0 to 1.5 eV": 1.34}, "shares_at_the_fermi_level_percent": {"Zr 4d": 77, "Hf 5d": 6, "Sc 3d": 4, "the rest": 13}, "states_at_the_fermi_level_per_eV_per_atom_of_its_element": {"Sc 3d": 0.68, "Hf 5d": 0.87, "Zr 4d": 0.85}}, "ground_state": {"method": "r²SCAN", "program": "our DFT code", "energy_above_hull_meV_per_atom": 79, "magnetic_order": "none"}, "notes_on_the_results": {"notes": ["Within 1.5 eV of the Fermi level the density of states, per eV and atom and averaged over about 0.1 eV, is highest (1.59) at +1.30 eV. Within 1.5 eV of the Fermi level it is lowest (0.88) at −1.45 eV."]}, "run_times": {"this_property": ["Our DFT code, r²SCAN single point with density of states (16 atoms, 144 k-points, 847-point k-mesh for the density of states): 3.1 min on 16 vCPUs (Intel Xeon)."]}}